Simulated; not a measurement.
{"formula": "Ag2ZnF8", "space_group": "P2_1/c", "property": "band gap under pressure", "method": {"name": "r²SCAN, from cells of slightly less and more volume with the shape and atoms relaxed, at 0 K", "program": "dft", "known_error": "In our tests of r²SCAN on nine mostly stiff crystals without moments, the gap's dE/d ln V was on average 1.0 eV from the measured one and its dE/dP 7 meV per GPa, though a soft crystal's error per GPa can be many times that."}, "notes": ["The remaining notes are on the crystal's structure and ground state.", "In our tests on oxides and fluorides of Cu or Ag that is beyond divalent, the gap in r²SCAN was typically 45 to 65% narrower than HSE06's, which may itself be too wide."], "values": {"gap_slope_with_pressure_meV_per_GPa": -49.1, "gap_slope_with_log_volume_eV": 1.59, "least_direct_gap_slope_with_log_volume_eV": 1.23, "hydrostatic_bulk_modulus_GPa": 32.3}, "structure": {"cell": {"a": 5.497, "b": 5.165, "c": 10.981, "beta": 108.86}, "sites": [["Ag", "4e", 0.359, 0.2246, 0.3254], ["Zn", "2a", 0, 0, 0], ["F", "4e", 0.0577, 0.1423, 0.1795], ["F", "4e", 0.1582, 0.1997, 0.4419], ["F", "4e", 0.3353, 0.6925, 0.5319], ["F", "4e", 0.4421, 0.7347, 0.2881]], "relaxed_in": "r²SCAN", "starting_structure": "a guess, made by putting other elements into another crystal's structure, and relaxing or resizing it with learned potentials"}, "ground_state": {"method": "r²SCAN", "program": "dft", "energy_above_hull_meV_per_atom": 0, "band_gap_eV": 1.35, "magnetic_order": "none"}, "notes_on_the_results": {"notes": ["With 2% less and more volume (steps of 0.02 in ln V), and the shape and atoms relaxed, the pressure changes by +0.70 and −0.60 GPa, which is a bulk modulus of 32.3 GPa. Each 1% of volume changes a by 0.25%, b by 0.56% and c by 0.22%, and the angles too.", "The r²SCAN gap changes by −32 meV when squeezed and by +32 meV when stretched, so dE/d ln V is 1.59 eV and dE/dP is −49.1 meV per GPa.", "The least direct gap changes by −25 meV when squeezed and by +25 meV when stretched, so its dE/d ln V is 1.23 eV and its dE/dP is −38.2 meV per GPa."]}, "run_times": {"this_property": ["r²SCAN relaxation in a fixed cell, 9 runs (22 atoms, 140 k-points): from 12 s (3 steps) to 29 s (5 steps) on 16 vCPUs (AMD EPYC), summing to 3.5 min.", "r²SCAN single point with band energies, 3 runs (22 atoms, 36 k-points, bands at 61 k-points): 10 to 16 s each on 16 vCPUs, summing to 38 s.", "Together these used 67 vCPU-minutes."]}}